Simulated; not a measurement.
{"formula": "Co3FeO8", "space_group": "Cc", "property": "lattice thermal conductivity", "of": {"temperature_K": 300}, "method": {"name": "the phonons' Boltzmann equation with three-phonon, four-phonon and isotope scattering but none by spins, and wave-like tunnelling between branches, on forces from r²SCAN+U", "program": "The DFT code, phono3py 4.13 and FourPhonon 1.3, with our own scripts for the force constants", "known_error": "Our test against measurement left out runs that failed such a check."}, "notes": ["The forces are those of the ferrimagnetic state that was calculated, at 0 K. Heat that the spins carry is left out, and so is their scattering of phonons. That scattering would lower the lattice's part, above all where the spins are disordered. In our test at 300 K, MnF₂, MnO and MnTe, and NiO and Fe₂O₃ with a U, came out at 0.7 to 1.4 times their measured conductivities, but Cr₂O₃ at 3.4 times.", "The crystal is taken as perfectly ordered, and any mixing of its elements on one kind of site, as in a solid solution, would usually lower the conductivity, and greatly if their masses differ widely.", "An element's sites are numbered in the order in which the structure lists them.", "Wavevectors q are in the reciprocal axes of the conventional cell.", "The remaining notes are on the crystal's structure and ground state.", "In our tests on oxides, the gap in r²SCAN with a U missed measured ones by 0.5 eV on average, and was about as often too wide as too narrow.", "r²SCAN+U can choose the wrong magnetic order, or give one to a crystal that really has none.", "With a U, an order of the d orbitals can distort a crystal far more than it really does."], "caution": "Some of these results are doubtful; see the notes after them.", "values": {"conductivity_W_per_m_K": null}, "structure": {"cell": {"a": 5.55, "b": 9.666, "c": 8.779, "beta": 91.7}, "sites": [["Co", "4a", 0, 0.0824, 0], ["Co", "4a", 0.0044, 0.4148, 0.4942], ["Co", "4a", 0.2461, 0.1673, 0.4991], ["Fe", "4a", 0.2505, 0.332, 0.2163], ["O", "4a", 0.0135, 0.0798, 0.6069], ["O", "4a", 0.0206, 0.2561, 0.3776], ["O", "4a", 0.2483, 0.0009, 0.8911], ["O", "4a", 0.2495, 0.3347, 0.6073], ["O", "4a", 0.2488, 0.4814, 0.3752], ["O", "4a", 0.2515, 0.1613, 0.1065], ["O", "4a", 0.4653, 0.261, 0.3759], ["O", "4a", 0.4979, 0.0842, 0.6044]], "relaxed_in": "r²SCAN+U (U = 2.3 eV on Co and 2.5 eV on Fe)", "starting_structure": "a calculated one from the Materials Project"}, "ground_state": {"method": "r²SCAN+U", "program": "dft", "energy_above_hull_meV_per_atom": 206, "magnetic_order": "ferrimagnetic", "kind_of_order_is_decided_in_this_method": false}, "notes_on_the_results": {"notes": ["The conductivity isn't settled, since the fitted force constants miss the cubic forces by 33.6%, where the limit is 25%. That is a failure of the fit, which in a magnet or a metal can come of the electrons changing their state as the atoms move.", "The solution itself came to 15.3 W/(m K), as a mean over directions. That and the figures below may be far off, and count as no values. The force constants were fitted to the forces in 138 randomly displaced supercells, without the long-range forces of Born charges, for which the crystal's gap in r²SCAN+U is too narrow.", "By direction, the solution came to 19.1 W/(m K) along a, 18.1 along b and 8.69 along c.", "The heat capacity is 2.98 MJ/(m³ K). In displacements as large as classical thermal motion's, the cubic forces are 15% of the harmonic ones. The strongest bonds set that figure, which says little of a loosely held atom. Over all the modes, most of which carry little heat, the phonons' widths are on average 0.8% of their frequencies. Four-phonon collisions make 2% of the scattering of those that carry the heat.", "Half of the heat is carried by phonons below 85 cm⁻¹, and nine tenths below 157, in a spectrum that reaches 669. Half is carried by free paths of over 59 nm, in modes that hold 0.98% of the heat capacity. Half is carried by phonons that are faster than 3.8 km/s, and half by those that live longer than 15 ps. These medians follow whichever modes still carry the heat, so more scattering can raise them. Those figures are of the mean over directions. In the worst one, half of the heat is carried by modes that hold 0.54% of the heat capacity, and the carriers' velocities have a median component that way of 2.4 km/s, and their lifetimes a median of 16 ps. In the best, those are 0.65%, 3.4 km/s and 13 ps.", "By frequency, 18% of the heat is carried below 50 cm⁻¹, and from there, in steps of 25 cm⁻¹, the shares are 20, 22, 20, 8, 4, 2 and 1%, with 5% above 225. By branch, counted from the lowest at each wavevector, the first 6 carry 19, 27, 25, 9, 10 and 3%, and the other 66 together 8%.", "These are the 8 modes with the largest shares of the heat on this mesh of 210 wavevectors, each with its number of equivalent wavevectors, its frequency, speed and lifetime, and their joint share: branch 3 at q = (1/7, 0, 0), ×2, 63 cm⁻¹, 7.1 km/s, 47 ps, 4.4%; branch 3 at q = (0, 1/3, 0), ×2, 83 cm⁻¹, 6.9 km/s, 29 ps, 3.6%; branch 3 at q = (0, 1/3, 1/5), ×4, 91 cm⁻¹, 6.5 km/s, 17 ps, 2.9%; branch 3 at q = (1/7, 1/3, 0), ×4, 104 cm⁻¹, 6.5 km/s, 17 ps, 2.8%; branch 2 at q = (1/7, 0, 0), ×2, 37 cm⁻¹, 4.3 km/s, 82 ps, 2.8%; branch 3 at q = (0, 0, 1/5), ×2, 43 cm⁻¹, 5.6 km/s, 57 ps, 2.8%; branch 2 at q = (1/7, 1/3, 0), ×4, 58 cm⁻¹, 4.2 km/s, 34 ps, 2.3%; branch 2 at q = (0, 1/3, 0), ×2, 48 cm⁻¹, 4.1 km/s, 50 ps, 2.3%. The modes nearest Γ also stand for the longer waves that the mesh misses, so their shares, and those of the lowest frequencies, depend on the mesh.", "It would be 2% higher without four-phonon scattering, the same with one isotope of each element, and the same by relaxation times, which treat every collision as resisting the flow. Tunnelling between modes gives 3% of it, or 0.38 W/(m K), which is left out of the shares of the heat above. Our own correction for the longest sound waves, which phono3py's mesh samples poorly, gives 17% of the conductivity. In grains of 100 nm, whose walls scatter every phonon, it is 8.78 W/(m K), or 57% as much. That includes 0.39 W/(m K) of tunnelling, which was calculated again with the walls' scattering added to the modes' widths. Of the heat in those grains, tunnelling aside, half is carried below 103 cm⁻¹ and nine tenths below 200, and the lowest three branches carry 58%. With tunnelling, the conductivity within such a grain is 11.0 W/(m K) along a, 10.3 along b and 5.02 along c.", "By the fitted force constants, the lowest optical mode at Γ is 93 cm⁻¹, moving the atoms mostly along b, with 61% of its kinetic energy on Co (22% on Co2 and 20% on Co1) and 34% on O; and the lowest mode of the waves that double the cell, at q = (0, 0, 1/2), is 54 cm⁻¹, moving the atoms mostly along b, with 52% of its kinetic energy on Co (18% on Co2 and 17% on Co3), 34% on O and 13% on Fe. A mode can be low because its atoms are heavy, so these shares needn't show which atom is held most loosely.", "A separate calculation of its harmonic spectrum, by frozen waves, found no imaginary mode at its own wavevectors.", "The remaining notes are on the crystal's structure and ground state.", "The crystal's relaxation began in space group P6_3mc with 24 atoms in the primitive cell, and didn't keep that symmetry.", "The magnetic order is undecided, since the states that were compared may fill their orbitals differently."]}, "run_times": {"this_property": ["Drawing of randomly displaced supercells: 6 s on 4 vCPUs (AMD EPYC).", "r²SCAN+U single point, 146 runs (spin-polarised): from 2.4 min (72 atoms, 3×3×3 k-mesh) to 67 min (120 atoms, 30 k-points) on 16 vCPUs (Intel Xeon), summing to 26 h.", "phono3py and FourPhonon, phonon Boltzmann transport with three-phonon scattering and randomly sampled four-phonon processes, after a fit of force constants to given forces (24 atoms, 210 three-phonon q-points): 17 min on 16 vCPUs (AMD EPYC).", "Together these used 426 vCPU-hours."]}}